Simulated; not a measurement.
{"formula": "Ag2WO4", "space_group": "Pnnm", "property": "relaxed structure and ground state", "method": {"name": "PBE+U (U = 6.2 eV on W)", "program": "dft", "in_general": "The crystal is relaxed with density functional theory in a plane-wave PAW code, using PBE+U, with spin. That is PBE, a GGA functional, with Dudarev's U of 2.4 eV on V, 2.8 eV on Cr, 3.9 eV on Mn, 3.5 eV on Fe, 3.32 eV on Co, 6.2 eV on Ni, 4.38 eV on Mo and 6.2 eV on W. DFT starts from a learned potential's guess (PET-MAD or PET-OMat) where that lies near the starting structure, and from the starting structure too where the guess goes far. A few collinear magnetic orders are tried wherever a moment survives, and the relaxation keeps the starting symmetry unless such an order, or an order of the orbitals, lowers it. All this is at 0 K, for perfectly ordered crystals, without zero-point energy, spin–orbit coupling or long-range dispersion forces. Each U acts on the metal's d orbitals, made orthogonal to its neighbours' orbitals. The values are those that Wang et al. use (2021, Sci. Rep. 11, 15496), but we refitted V's, Cr's and Fe's to measured enthalpies, since theirs act on other orbitals and are too strong on these. With a U the d electrons can settle in several states. So where a magnetic ion's electrons have a choice of orbitals, or a magnet has little or no gap, the DFT code searches for the lowest state within the cell. Where its orbitals have less symmetry than the crystal, the atoms are free to follow.", "caveats": ["The reference energies of O₂, F₂, Cl₂ and each metal with a U, and most values of U, were fitted to measured formation enthalpies, which may have included this crystal's."]}, "structure": {"cell": {"a": 6.2, "b": 10.228, "c": 12.713}, "sites": [["Ag", "2a", 0, 0, 0], ["Ag", "2c", 0, 0.5, 0], ["Ag", "4e", 0, 0, 0.2799], ["Ag", "8h", 0.0142, 0.2452, 0.1419], ["W", "4f", 0, 0.5, 0.3601], ["W", "4g", 0.4826, 0.7248, 0], ["O", "4g", 0.2991, 0.391, 0], ["O", "4g", 0.3394, 0.9165, 0], ["O", "8h", 0.1617, 0.6555, 0.393], ["O", "8h", 0.1871, 0.1742, 0.391], ["O", "8h", 0.1891, 0.4267, 0.2713]], "relaxed_in": "PBE+U (U = 6.2 eV on W)", "starting_structure": "a calculated one from the Materials Project", "before_relaxation": {"space_group": "Pnn2", "cell": {"a": 5.95, "b": 11.164, "c": 12.305}, "sites": [["Ag", "2a", 0, 0, 0], ["Ag", "2a", 0, 0, 0.3267], ["Ag", "2a", 0, 0, 0.6621], ["Ag", "2b", 0, 0.5, 0.3111], ["Ag", "4c", 0.0132, 0.2458, 0.1433], ["Ag", "4c", 0.0204, 0.2378, 0.4981], ["W", "2b", 0, 0.5, 0.6748], ["W", "2b", 0, 0.5, 0.964], ["W", "4c", 0.0359, 0.2494, 0.8216], ["O", "4c", 0.1276, 0.8109, 0.9366], ["O", "4c", 0.1354, 0.8114, 0.7086], ["O", "4c", 0.1497, 0.5872, 0.8205], ["O", "4c", 0.1858, 0.5795, 0.5821], ["O", "4c", 0.1921, 0.5751, 0.0567], ["O", "4c", 0.1985, 0.3666, 0.709], ["O", "4c", 0.2005, 0.3657, 0.9319], ["O", "4c", 0.2111, 0.6539, 0.3179]]}}, "values": {"volume_Å3_per_atom": 14.4, "density_g_per_cm3": 7.64, "formation_energy_eV_per_atom": -1.345, "band_gap_eV": 1.65, "least_direct_gap_eV": 1.65, "magnetic_order": "none"}, "notes_on_the_results": {"notes": ["Relaxed Ag₂WO₄: space group Pnnm, 56 atoms in the primitive cell, 14.40 Å³ per atom, 7.64 g/cm³", "The crystal began in space group Pnn2 with 56 atoms in the primitive cell, and ended within 0.03 Å of this higher symmetry.", "Neighbours: Ag1 has 6 O (2 at 2.27 and 4 at 2.96 Å, the nearest two 180° apart) and 4 Ag at 3.09 Å. Ag2 has 6 O (2 at 2.16 and 4 at 2.98 Å, the nearest two 180° apart) and 4 Ag at 3.17 Å. Ag3 has 4 O (2 at 2.17 and 2 at 2.55 Å, the nearest two 145° apart) and 2 Ag at 3.06 Å [AgO₄, with angles of 90, 109, 113 and 145°]. Ag4 has 5 O (2 at 2.23 to 2.25 and 3 at 2.71 to 2.93 Å, the nearest two 158° apart) and 3 Ag (1 at 3.06, 1 at 3.09 and 1 at 3.17 Å) [1 more O at 3.29 Å]. W1 has 6 O (2 at 1.79, 2 at 1.93 and 2 at 2.21 Å) [WO₆ octahedron, uneven bonds, angles 73 to 102°]. W2 has 6 O (3 at 1.80 to 1.82 and 3 at 2.14 to 2.15 Å) [WO₆ octahedron, uneven bonds, angles 72 to 104°]. O1 and O5 have 1 W at 1.79 to 1.80 Å and 3 Ag (1 at 2.16 to 2.17 and 2 at 2.71 to 2.93 Å). O2 has 3 W (1 at 2.15 and 2 at 2.21 Å) and 1 Ag at 2.27 Å. O3 has 2 W at 1.93 and 2.14 Å and 2 Ag at 2.25 and 2.96 Å. O4 has 1 W at 1.82 Å and 3 Ag (1 at 2.23, 1 at 2.55 and 1 at 2.98 Å). The shortest W–W distance is 3.33 Å and Ag–W 3.57 Å.", "DFT ends in this structure both from the starting structure and from a learned potential's guess.", "Formation energy: −1.345 eV per atom, from fcc Ag (space group Fm-3m), W's fitted energy and O₂'s fitted energy.", "Magnetism: no moments survive from a start with parallel spins.", "Occupations of the d shells' natural orbitals, out of 1 for each spin, with U = 6.2 eV on W: W1, 0.39, 0.38, 0.37, 0.33 × 2 in both spins; W2, 0.39, 0.38, 0.36, 0.35, 0.34 in both spins.", "Band gap (PBE+U): 1.65 eV, direct, at a point near k = (0, 0.37, 0). Here k is in the reciprocal axes of the conventional cell."]}, "run_times": {"this_calculation": ["The learned potential PET-MAD, first guess at the structure, which DFT may not use (56 atoms): 23 s on 4 vCPUs (Intel Xeon).", "PBE+U single point, 2 runs (56 atoms, 12 k-points, spin-polarised): 2.9 to 3.5 min each on 4 vCPUs (Intel Xeon).", "PBE+U relaxation, 4 runs (56 atoms): from 12 s (8 k-points, 2 steps) to 64 s (8 k-points, 9 steps) on 16 vCPUs, summing to 2.7 min.", "PBE+U single point with band energies, 3 runs (56 atoms, 48 k-points): from 73 s (bands at 27 k-points) to 93 s (bands at 23 k-points) on 16 vCPUs (AMD EPYC), summing to 4.3 min.", "Together these used 2.3 vCPU-hours."]}}